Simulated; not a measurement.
{"material": "amorphous Al₂O₃", "defect": "interstitial Fe", "method": "These results are calculated by density functional theory, in the hybrid HSE06 unless a key names another functional. The film is modelled by 6 periodic cells, with no surface, which were chosen from 8 for a low energy and a wide gap. First the learned potential PET-MAD-S 1.6 quenched them from the melt at about 60 K/ps, with springs to keep hot anions from pairing. r²SCAN then aged each by keeping whichever of over 100 local disturbances lowered it, and r²SCAN+rVV10 relaxed it to zero stress. Plain r²SCAN then relaxed its atoms once more. Each site is a random hollow of a cell. The film only relaxes about the defect, and isn't melted or annealed with it, so an impurity that was there during growth may be bonded otherwise. The search can move the defect by a bond or more, and to another place at each charge. Our plane-wave PAW DFT code relaxed each charge at fixed volume and spin, first in r²SCAN (500 eV) from distorted starts and from the neighbouring charges' structures, and then in HSE06 (450 eV) from the best of those, at the k-point (¼, ¼, ¼), with Γ too for the band edges. Spin–orbit coupling and zero-point motion are left out. Charged cells have Kumagai and Oba's correction, and vertical levels that of Gake et al., both in our own code, with the film's dielectric constants from perturbation theory in r²SCAN, at Γ in one to three of its cells.", "known_error": "In our tests, mostly on vacancies, H and main-group guests in oxides and nitrides, a site's thermodynamic level in HSE06 moved by 0.05 eV in VASP at the same structures (root mean square), by 0.2 in a cell four times as large, and by 0.2 with 60% more starts, which moved a mean of six sites by 0.1. Most hardly moved, and a few by 1 eV or more. Those starts moved HSE06's vertical levels by 0.4 eV, and formation energies in both HSE06 and r²SCAN by 0.2, apart from two sites in Si₃N₄. Where we compared them, HSE06's gaps of such cells lay from about 1.5 eV under measured ones (SiO₂ and AlN) to about 1 over (Nb₂O₅), so whether a level near an edge is in a real film's gap isn't settled.", "check_against_measurements": "In HSE06, eleven vertical levels in amorphous oxides were 0.9 eV from measured absorption, photoemission and detrapping energies (root mean square), which misses our bar of 0.6, though an absorption also has the attraction that these leave out. The error in a change was 1.2 eV, against 2.1 for predicting none. HSE06's thermodynamic levels in two silicate glasses failed against redox potentials in melts: under 80% of pairs were in order, and changes were worse than predicting none. A melt compensates each charge and these cells don't, and the errors follow the defect's charge, by about 1 eV for each unit.", "definitions": "A level is the Fermi level at which two relaxed charges are equal in energy, whatever barrier lies between them. A vertical level keeps the atoms of its first charge, and has no attraction between electron and hole. Each method's edges are its own highest filled and lowest empty levels of the same cell with nothing added. They can be tail states, and they and the film's own traps can lie on the miscoordinated atoms that a fast quench leaves. U is the level at which a charge gains an electron less that at which it loses one. It is given only at sites where every carrier is on or beside the defect, and the spin on the Fe changes in both steps with no bond between anions made or broken, so its mean needn't be the difference of the mean levels. A carrier counts as spread if under about half of it lies in a sphere of 15 atoms' volume. So small a cell can't hold a shallow, hydrogen-like state. A state with no unpaired electron is spin-restricted. Each method has its own state of each charge, which is the lowest that it found, except that one with a spread carrier has to be 0.7 eV lower to count, and one with a carrier trapped elsewhere 0.5 eV. Charges that weren't tried can be lower, as the film itself can trap further carriers. A bond is any contact within 0.45 Å of the covalent radii's sum that no third atom bridges at over 80°. Formation energies have the Fermi level at the method's own valence edge, and exchange atoms with bcc Fe. They leave out what the glass itself gained, where undoing the defect shows a gain. If the Fe held all the change, its formal valence would be the charge. An atom's spin or share is that in its Voronoi cell.", "charges_tried": ["+3", "+2", "+1", "0"], "charges_left_out_as_too_large_for_the_cell": ["+4"], "site": "2 of 6", "place_angstrom": [4.0, 2.53, 3.92], "the_host_cells_atoms_by_number_of_bonds_in_r2scan": {"Al": {"4": 15, "5": 23, "6": 6}, "O": {"3": 53, "4": 13}}, "structure_before_relaxing_made_from_the_r2scan_host": {"lattice_angstrom": [[10.613, 0.201, -0.081], [0.205, 10.437, 0.081], [-0.082, 0.079, 10.507]], "positions_angstrom": {"Al1": [0.09, 1.56, 0.84], "Al2": [10.36, 4.73, 2.03], "Al3": [6.08, 9.12, 5.41], "Al4": [9.08, 7.19, 0.72], "Al5": [10.92, 10.19, 6.19], "Al6": [1.1, 4.56, 4.69], "Al7": [6.62, 8.23, 0.24], "Al8": [9.06, 8.56, 5.36], "Al9": [1.17, 6.33, 0.69], "Al10": [4.14, 3.89, 6.07], "Al11": [7.08, 5.2, 1.77], "Al12": [8.58, 2.74, 2.85], "Al13": [2.58, 0.48, 10.49], "Al14": [9.51, 4.34, 10.03], "Al15": [2.22, 7.5, 3.26], "Al16": [2.23, 0.08, 2.8], "Al17": [2.49, 2.92, 2.47], "Al18": [5.13, 1.25, 6.06], "Al19": [7.21, 7.86, 8.08], "Al20": [0.53, 5.56, 7.91], "Al21": [8.42, 10.6, 7.16], "Al22": [1.73, 3.21, 9.79], "Al23": [7.7, 0.56, 4.2], "Al24": [4.94, 3.39, 0.65], "Al25": [4.23, 6.46, 1.15], "Al26": [4.42, 6.78, 4.52], "Al27": [8.57, 10.39, 1.24], "Al28": [3.4, 0.84, 7.99], "Al29": [3.11, 9.39, 5.75], "Al30": [7.22, 7.48, 3.51], "Al31": [3.38, 5.25, 9.05], "Al32": [4.31, 8.61, 8.99], "Al33": [5.32, 0.55, 1.58], "Al34": [9.28, 2.84, 5.79], "Al35": [1.35, 7.0, 5.89], "Al36": [0.6, 8.96, 0.97], "Al37": [8.89, 1.88, 8.99], "Al38": [0.77, 8.59, 8.83], "Al39": [8.07, 4.79, 7.88], "Al40": [5.87, 0.5, 9.29], "Al41": [1.98, 2.05, 5.36], "Al42": [5.67, 2.74, 3.42], "Al43": [5.21, 6.2, 7.2], "Al44": [8.29, 5.3, 4.63], "O45": [8.32, 8.74, 7.01], "O46": [2.55, 9.13, 3.89], "O47": [5.61, 7.96, 4.1], "O48": [4.9, 7.86, 0.37], "O49": [7.68, 9.16, 4.2], "O50": [2.32, 1.61, 3.64], "O51": [1.3, 4.11, 2.92], "O52": [4.42, 4.56, 7.69], "O53": [2.65, 3.84, 5.13], "O54": [8.09, 3.51, 9.12], "O55": [4.93, 5.49, 5.53], "O56": [3.56, 0.18, 1.6], "O57": [6.92, 5.65, 3.52], "O58": [7.93, 7.68, 9.81], "O59": [6.89, 6.04, 7.9], "O60": [4.64, 10.19, 5.4], "O61": [0.76, 0.08, 1.77], "O62": [8.58, 7.0, 4.72], "O63": [9.1, 1.82, 7.19], "O64": [3.36, 1.94, 6.51], "O65": [9.35, 4.43, 3.54], "O66": [6.83, 9.94, 0.89], "O67": [7.57, 0.63, 8.7], "O68": [8.4, 4.39, 6.17], "O69": [5.33, 2.82, 5.15], "O70": [6.1, 9.01, 8.99], "O71": [10.71, 7.76, 10.08], "O72": [4.14, 6.87, 8.51], "O73": [3.13, 7.54, 5.64], "O74": [3.75, 6.57, 2.88], "O75": [10.49, 2.8, 9.6], "O76": [10.85, 8.54, 5.49], "O77": [1.85, 2.16, 0.93], "O78": [9.48, 8.92, 1.32], "O79": [8.15, 2.31, 4.53], "O80": [1.4, 6.33, 4.22], "O81": [1.78, 4.55, 8.55], "O82": [2.77, 6.14, 10.64], "O83": [0.5, 5.4, 6.19], "O84": [0.35, 2.83, 5.37], "O85": [1.73, 7.82, 1.67], "O86": [5.88, 7.9, 6.69], "O87": [1.59, 0.27, 5.76], "O88": [7.36, 7.29, 1.71], "O89": [10.36, 6.49, 1.81], "O90": [0.6, 4.6, 0.35], "O91": [8.48, 0.91, 2.59], "O92": [5.16, 1.19, 7.84], "O93": [9.6, 5.42, 8.55], "O94": [9.32, 0.88, 0.03], "O95": [9.36, 10.47, 5.44], "O96": [4.26, 3.12, 2.33], "O97": [1.21, 7.22, 7.77], "O98": [6.96, 3.41, 2.33], "O99": [9.81, 3.02, 1.61], "O100": [6.74, 0.37, 5.86], "O101": [2.28, 1.61, 9.1], "O102": [5.49, 5.13, 0.93], "O103": [5.94, 1.0, 3.18], "O104": [5.6, 1.76, 0.26], "O105": [8.56, 5.19, 0.74], "O106": [3.3, 9.5, 7.62], "O107": [3.5, 3.78, 10.14], "O108": [4.25, 10.33, 9.73], "O109": [1.6, 9.6, 10.1], "O110": [10.49, 9.99, 7.86], "Fe111": [4.0, 2.53, 3.92]}}, "gap_in_hse06_ev": 5.55, "gap_in_r2scan_ev": 4.45, "levels": [{"charges": "+3/+2", "above_valence_edge_in_hse06_ev": 1.06, "below_conduction_edge_in_hse06_ev": 4.49, "above_valence_edge_in_r2scan_ev": 0.47}, {"charges": "+2/+1", "above_valence_edge_in_hse06_ev": 3.15, "below_conduction_edge_in_hse06_ev": 2.4, "above_valence_edge_in_r2scan_ev": 2.13}, {"charges": "+1/0", "above_valence_edge_in_hse06_ev": 4.86, "below_conduction_edge_in_hse06_ev": 0.69, "above_valence_edge_in_r2scan_ev": 3.88}], "vertical_levels": [{"from_charge": "+3", "to_charge": "+2", "above_valence_edge_in_hse06_ev": 2.42, "below_conduction_edge_in_hse06_ev": 3.13}, {"from_charge": "+2", "to_charge": "+3", "above_valence_edge_in_hse06_ev": -1.0, "below_conduction_edge_in_hse06_ev": 6.56, "notes_on_hse06": ["Here it lies within the valence band."]}, {"from_charge": "+2", "to_charge": "+1", "above_valence_edge_in_hse06_ev": 4.49, "below_conduction_edge_in_hse06_ev": 1.06}, {"from_charge": "+1", "to_charge": "+2", "above_valence_edge_in_hse06_ev": 1.78, "below_conduction_edge_in_hse06_ev": 3.78}, {"from_charge": "0", "to_charge": "+1", "above_valence_edge_in_hse06_ev": 3.49, "below_conduction_edge_in_hse06_ev": 2.06}], "u_by_charge_in_hse06_ev": {"+2": 2.09, "+1": 1.71}, "states_in_hse06": [{"charge": "+3", "unpaired_electrons": 5, "carriers": "on or beside the defect", "lowest_of_the_charges_tried_at_fermi_levels": "below 1.06 eV", "formation_energy_in_r2scan_ev": -2.29, "correction_included_in_hse06_ev": 2.47, "bonds_of_the_added_Fe": "O at 1.89, O at 1.94, O at 2.02, O at 2.02, O at 2.08 Å", "atoms_with_most_spin": [{"atom": "Fe111", "spin": 4.25}, {"atom": "O48", "spin": 0.16, "from_the_added_atom_angstrom": 1.9, "bonds": "Al at 1.75, Al at 1.76, Fe at 1.89 Å"}, {"atom": "O56", "spin": 0.14, "from_the_added_atom_angstrom": 1.9, "bonds": "Al at 1.83, Al at 1.87, Fe at 1.94 Å"}, {"atom": "O46", "spin": 0.12, "from_the_added_atom_angstrom": 2.0, "bonds": "Al at 1.77, Al at 1.99, Fe at 2.02, Al at 2.31 Å"}], "unpaired_electrons_tried_in_either_method": [1, 3, 5], "starts": {"HSE06": 2, "r²SCAN": 15}, "largest_force_ev_per_angstrom": 0.031, "relaxed_positions_of_atoms_that_moved_over_0.15_angstrom": {"Al2": [10.56, 4.78, 2.07], "Al5": [10.84, 10.14, 6.05], "Al6": [0.96, 4.48, 4.7], "Al8": [8.92, 8.55, 5.4], "Al9": [1.34, 6.35, 0.48], "Al12": [8.58, 2.52, 2.75], "Al13": [2.41, 0.58, 10.28], "Al15": [1.73, 7.2, 2.95], "Al25": [4.3, 6.2, 1.09], "Al26": [3.78, 6.7, 4.57], "Al28": [3.46, 1.0, 8.02], "Al30": [7.1, 7.36, 3.57], "Al31": [3.45, 5.15, 8.94], "Al32": [4.49, 8.47, 8.13], "Al38": [0.63, 8.62, 8.78], "Al43": [5.24, 6.06, 7.1], "Al44": [8.45, 5.3, 4.68], "O46": [2.55, 8.87, 3.64], "O47": [5.32, 7.88, 4.01], "O48": [5.0, 7.8, 0.94], "O49": [7.46, 9.1, 4.22], "O51": [1.51, 4.11, 2.88], "O52": [4.51, 4.44, 7.63], "O55": [4.7, 5.55, 5.47], "O56": [3.76, -0.06, 1.89], "O57": [7.05, 5.51, 3.54], "O60": [4.59, 10.22, 5.24], "O62": [8.37, 7.01, 4.87], "O65": [9.84, 4.81, 3.75], "O70": [5.94, 8.91, 9.11], "O72": [4.19, 6.76, 8.4], "O73": [3.03, 7.75, 5.88], "O74": [3.59, 6.52, 2.72], "O76": [10.73, 8.48, 5.36], "O77": [1.95, 2.04, 0.86], "O80": [1.86, 6.27, 4.41], "O82": [2.91, 6.09, 10.49], "O85": [2.0, 7.97, 1.39], "O86": [5.66, 8.04, 6.76], "O87": [1.51, 0.19, 5.55], "O89": [10.94, 6.59, 1.99], "O91": [8.52, 0.76, 2.64], "O98": [7.12, 3.4, 2.25], "O99": [9.94, 3.03, 1.8], "O101": [2.13, 1.69, 8.9], "O102": [5.65, 5.06, 0.86], "O104": [5.78, 1.77, 0.27], "O105": [8.88, 5.33, 0.91], "O106": [3.35, 9.69, 7.59], "O108": [4.22, 10.66, 9.82], "O109": [1.4, 9.74, 9.98], "O110": [10.39, 9.96, 7.72], "Fe111": [3.96, -1.93, 2.4]}}, {"charge": "+2", "unpaired_electrons": 4, "carriers": "on or beside the defect", "lowest_of_the_charges_tried_at_fermi_levels": "above 1.06 eV and below 3.15 eV", "formation_energy_in_r2scan_ev": -1.82, "correction_included_in_hse06_ev": 1.39, "bonds_of_the_added_Fe": "O at 1.92, O at 2.07, O at 2.09, O at 2.10, O at 2.35 Å", "atoms_with_most_spin": [{"atom": "Fe111", "spin": 3.68}, {"atom": "O48", "spin": 0.1, "from_the_added_atom_angstrom": 1.9, "bonds": "Al at 1.75, Al at 1.78, Fe at 1.92 Å"}], "unpaired_electrons_tried_in_either_method": [0, 2, 4], "starts": {"HSE06": 1, "r²SCAN": 15}, "largest_force_ev_per_angstrom": 0.02, "relaxed_positions_of_atoms_that_moved_over_0.15_angstrom": {"Al16": [2.14, 0.2, 2.74], "Al19": [7.31, 7.85, 8.23], "Al25": [4.25, 6.31, 1.21], "Al29": [3.07, 9.46, 5.62], "Al32": [4.46, 8.65, 8.36], "O46": [2.7, 9.14, 3.69], "O48": [5.04, 7.85, 0.96], "O70": [6.11, 8.92, 9.11], "O73": [3.0, 7.61, 5.54], "O86": [5.59, 8.07, 6.83], "O87": [1.52, 0.26, 5.56], "O106": [3.23, 9.58, 7.44], "O108": [4.23, 10.23, 9.59], "Fe111": [4.19, -1.68, 2.44]}}, {"charge": "+1", "unpaired_electrons": 3, "carriers": "on or beside the defect", "lowest_of_the_charges_tried_at_fermi_levels": "above 3.15 eV and below 4.86 eV", "formation_energy_in_r2scan_ev": 0.31, "correction_included_in_hse06_ev": 0.45, "bonds_of_the_added_Fe": "O at 1.98, O at 2.10, O at 2.17, O at 2.26, Al at 2.46 Å", "atoms_with_most_spin": [{"atom": "Fe111", "spin": 3.05}, {"atom": "Al33", "spin": -0.12, "from_the_added_atom_angstrom": 2.5, "bonds": "O at 1.78, O at 1.82, O at 1.86, O at 1.94, Fe at 2.46 Å"}], "unpaired_electrons_tried_in_either_method": [1, 3, 5], "starts": {"HSE06": 2, "r²SCAN": 15}, "largest_force_ev_per_angstrom": 0.013, "relaxed_positions_of_atoms_that_moved_over_0.15_angstrom": {"Al13": [2.62, 0.35, 10.39], "Al16": [2.11, 0.2, 2.74], "Al19": [7.3, 7.84, 8.21], "Al25": [4.26, 6.32, 1.23], "Al29": [3.06, 9.46, 5.61], "Al32": [4.47, 8.64, 8.37], "O46": [2.63, 9.18, 3.74], "O48": [5.07, 7.81, 0.93], "O70": [6.13, 8.91, 9.09], "O73": [3.03, 7.61, 5.54], "O86": [5.59, 8.06, 6.83], "O87": [1.51, 0.29, 5.62], "O88": [7.5, 7.28, 1.78], "O106": [3.23, 9.58, 7.43], "O108": [4.23, 10.17, 9.6], "Fe111": [4.29, -1.57, 2.42]}}, {"charge": "0", "unpaired_electrons": 2, "carriers": "on or beside the defect", "lowest_of_the_charges_tried_at_fermi_levels": "above 4.86 eV", "formation_energy_in_r2scan_ev": 4.19, "bonds_of_the_added_Fe": "O at 2.02, O at 2.17, O at 2.30, Al at 2.36 Å", "atoms_with_most_spin": [{"atom": "Fe111", "spin": 2.49}, {"atom": "Al33", "spin": -0.26, "from_the_added_atom_angstrom": 2.4, "bonds": "O at 1.81, O at 1.89, O at 1.94, O at 1.99, Fe at 2.36 Å"}], "other_minima": [{"uncorrected_energy_over_this_in_hse06_ev": 0.1, "unpaired_electrons": 2}], "unpaired_electrons_tried_in_either_method": [0, 2, 4], "starts": {"HSE06": 2, "r²SCAN": 17}, "largest_force_ev_per_angstrom": 0.025, "relaxed_positions_of_atoms_that_moved_over_0.15_angstrom": {"Al13": [2.64, 0.27, 10.39], "Al25": [4.26, 6.3, 1.21], "Al29": [3.06, 9.46, 5.62], "Al32": [4.47, 8.63, 8.4], "Al33": [5.41, 0.35, 1.7], "O47": [5.57, 7.9, 4.24], "O48": [5.06, 7.74, 0.74], "O66": [7.0, 10.01, 0.68], "O86": [5.61, 8.04, 6.86], "O104": [5.52, 1.64, 0.33], "O106": [3.24, 9.56, 7.45], "O108": [4.24, 10.13, 9.58], "Fe111": [4.46, -1.7, 2.37]}}]}